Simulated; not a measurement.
{"material": "P6₃/mmc Cd(0001) on Fm-3m TaN(100)", "family": "joints between two conductors", "design": {"substrate": "TaN Fm-3m", "film": "Cd", "fit": 1}, "method": "One abrupt interface between two stoichiometric slabs in vacuum, at 0 K, with the film strained to the substrate. Indices are on the axes of each space group's standard setting. Each crystal was relaxed beforehand in r²SCAN+rVV10 in VASP. The learned potential PET-MAD ranked its faces and endings, and with D3 chose the arrangement, and but for magnetic metals and some other magnets set the film's thinning and inner displacements and each slab's far face, which DFT holds as they are. r²SCAN+rVV10 in our DFT code (PAW, 480 eV, dipole correction) relaxed up to 6 Å on each side of the interface, and the same atoms of each slab alone, for up to three pairs of endings. The values are those of the pair with the highest work of separation less the cost of its two cuts, which is the potential's less what the bare slabs gain in DFT.", "check_against_measurements": {"summary": "The works were compared with published values for 30 pairs. The 6 pairs of solid elements, whose values rest on estimated surface energies, were 0.27 J/m² off (root mean square), but the 24 of a metal on a carbide, nitride or boride, mostly measured as liquid drops and then raised by 28% (the median by which the solid metals' calculated surface energies exceed their liquids' measured surface tensions), were 1.3 J/m² too high on average, and their differences hardly beat predicting none (1.15 against 1.26 J/m²). The work functions of 41 faces, nearly all of elements, were 0.31 eV off, and 0.11 eV too low on average. Works between other compounds, and the distance, are unchecked. About a fifth of the library was added after this comparison: most of its magnets, ordered alloys and semimetals, every crystal of over 24 atoms, and those with Pr, Nd or a noble gas.", "properties": {"work of separation": {"bar": "missed, with an error in a change of 1.18 J/m², against a bar of 0.45 and 1.44 for predicting no change", "least_change_taken_as_resolved": "1.45 J/m²"}, "contact potential": {"bar": "missed, with an error in a change of 0.41 eV, against a bar of 0.30 and 0.82 for predicting no change", "least_change_taken_as_resolved": "0.45 eV"}}}, "warnings": ["Nothing tests how far the two crystals would react in time, or whether this interface could be grown. Other faces, endings or oxygen contents can give very different values."], "substrate": {"formula": "TaN", "space_group": "Fm-3m", "lattice_lengths_A": [4.389, 4.389, 4.389], "face": "(100)", "cells_in_the_ending": 1, "outer_planes_before_relaxing": "TaN, TaN at 2.2 Å", "on_the_relaxed_bare_face": "each element's outermost atom lies at a depth of 0.0 Å for N and 0.4 Å for Ta", "bare_work_function_eV": 3.09}, "film": {"formula": "Cd", "space_group": "P6_3/mmc", "lattice_lengths_A": [2.981, 2.981, 5.549], "face": "(0001)", "cells_in_the_ending": 1, "outer_planes_before_relaxing": "Cd, Cd at 2.8 Å", "note": "The lattice lengths are the unstrained crystal's, and the bare levels the strained film's.", "bare_work_function_eV": 4.07}, "fit": "6 cells of Cd(0001) on 5 of TaN(100), with [11-20] along [011], in 48.1 Å² and 90 atoms; the film is strained by +4.1% and +0.2% in the plane and −4.8% along its normal", "values": {"work_of_separation_J_per_m2": 1.2, "shortest_distance_across_A": 2.58, "contact_potential_eV": 0.98}, "standard_errors": {}, "definitions": {"work_of_separation_J_per_m2": "The energy to part the interface into two relaxed slabs, with the film still strained.", "shortest_distance_across_A": "The shortest distance between an atom of the substrate and one of the film.", "contact_potential_eV": "The film's work function less the substrate's, on the bare faces that join."}, "search": ["the learned potential PET-MAD, with D3's dispersion, relaxed 32 placings, and has a work of separation of 0.94 J/m² for this one", "TaN ends, before relaxing and in one cell of its face, in TaN, TaN at 2.2 Å", "Cd ends, before relaxing and in one cell of its face, in Cd, Cd at 2.8 Å"], "other_endings": [], "bonding": "shortest distance across 2.58 Å (Cd–N, the film's atom first); contacts within 1.17 times their covalent radii and 0.7 Å of both atoms' shortest: Cd–Ta 12.5 per nm² at 3.05–3.32 Å", "structure": {"cell_A": [[3.103, 0.0, 0.0], [0.0, 15.516, 0.0], [0.0, 0.0, 38.4]], "symbols": "Ta N Ta N Ta N Ta N Ta N Ta N Ta N Ta N Ta N Ta N Ta N Ta N Ta N Ta N Ta N Ta N Ta N Ta N Ta N Ta N Ta N Ta N Ta N Ta N Ta N Ta N Ta N Ta N Ta N Ta N Cd Cd Cd Cd Cd Cd Cd Cd Cd Cd Cd Cd Cd Cd Cd Cd Cd Cd Cd Cd Cd Cd Cd Cd Cd Cd Cd Cd Cd Cd", "substrate_atoms": 60, "positions_from_the_learned_potential_A": [[1.27, 1.45, 7.25], [2.83, 15.42, 6.89], [2.87, 15.44, 9.18], [1.31, 1.48, 9.43], [1.26, 1.46, 11.64], [2.8, 15.42, 11.43], [2.91, 15.43, 13.64], [1.36, 1.46, 13.93], [1.34, 1.48, 16.15], [2.9, 15.44, 15.89], [2.87, 15.38, 18.15], [1.32, 1.38, 18.33], [1.27, 4.55, 7.25], [2.83, 3.0, 6.89], [2.87, 3.02, 9.18], [1.31, 4.58, 9.43], [1.26, 4.57, 11.64], [2.8, 3.01, 11.43], [2.91, 3.0, 13.63], [1.36, 4.57, 13.9], [1.35, 4.57, 16.11], [2.9, 3.03, 15.88], [2.87, 2.92, 18.13], [1.32, 4.49, 18.27], [1.27, 7.65, 7.25], [2.83, 6.11, 6.89], [2.87, 6.13, 9.18], [1.31, 7.68, 9.43], [1.26, 7.67, 11.64], [2.8, 6.11, 11.43], [2.91, 6.14, 13.63], [1.36, 7.68, 13.95], [1.34, 7.67, 16.17], [2.9, 6.12, 15.88], [2.87, 6.06, 18.15], [1.32, 7.56, 18.4], [1.27, 10.76, 7.25], [2.83, 9.21, 6.89], [2.87, 9.23, 9.18], [1.31, 10.79, 9.43], [1.26, 10.77, 11.64], [2.8, 9.22, 11.43], [2.9, 9.21, 13.64], [1.36, 10.77, 13.9], [1.35, 10.82, 16.12], [2.9, 9.26, 15.9], [2.87, 9.1, 18.16], [1.31, 10.67, 18.24], [1.27, 13.86, 7.25], [2.83, 12.31, 6.89], [2.87, 12.33, 9.18], [1.31, 13.89, 9.43], [1.26, 13.87, 11.64], [2.8, 12.32, 11.43], [2.91, 12.33, 13.63], [1.36, 13.89, 13.93], [1.35, 13.86, 16.15], [2.91, 12.35, 15.86], [2.85, 12.25, 18.14], [1.31, 13.82, 18.34], [2.86, 0.37, 31.51], [1.32, 14.96, 28.8], [2.87, 0.34, 26.19], [1.32, 14.91, 23.64], [2.87, 0.3, 21.18], [1.31, 13.3, 31.51], [2.87, 12.38, 28.8], [1.32, 13.27, 26.19], [2.87, 12.37, 23.6], [1.32, 13.24, 20.9], [2.86, 10.71, 31.51], [1.32, 9.79, 28.8], [2.87, 10.68, 26.19], [1.31, 9.82, 23.59], [2.86, 10.66, 21.01], [1.31, 8.13, 31.51], [2.87, 7.21, 28.8], [1.32, 8.1, 26.19], [2.88, 7.26, 23.62], [1.31, 8.12, 20.94], [2.86, 5.54, 31.51], [1.32, 4.62, 28.8], [2.87, 5.51, 26.19], [1.32, 4.62, 23.63], [2.87, 5.54, 21.16], [1.31, 2.96, 31.51], [2.87, 2.03, 28.8], [1.32, 2.92, 26.19], [2.87, 2.02, 23.64], [1.32, 2.94, 21.01]], "relaxed_positions_A": [[1.27, 1.45, 7.25], [2.83, 15.42, 6.89], [2.87, 15.44, 9.18], [1.31, 1.48, 9.43], [1.26, 1.46, 11.64], [2.8, 15.42, 11.43], [3.16, 15.44, 13.62], [1.6, 1.47, 13.91], [1.5, 1.53, 16.13], [3.07, 15.46, 15.95], [3.13, 15.38, 18.18], [1.57, 1.39, 18.33], [1.27, 4.55, 7.25], [2.83, 3.0, 6.89], [2.87, 3.02, 9.18], [1.31, 4.58, 9.43], [1.26, 4.57, 11.64], [2.8, 3.01, 11.43], [3.18, 3.01, 13.6], [1.6, 4.58, 13.87], [1.49, 4.54, 16.07], [3.05, 3.04, 15.84], [3.1, 2.96, 18.11], [1.55, 4.59, 18.19], [1.27, 7.65, 7.25], [2.83, 6.11, 6.89], [2.87, 6.13, 9.18], [1.31, 7.68, 9.43], [1.26, 7.67, 11.64], [2.8, 6.11, 11.43], [3.16, 6.14, 13.61], [1.6, 7.67, 13.95], [1.52, 7.67, 16.17], [3.07, 6.09, 15.93], [3.12, 6.2, 18.15], [1.56, 7.67, 18.49], [1.27, 10.76, 7.25], [2.83, 9.21, 6.89], [2.87, 9.23, 9.18], [1.31, 10.79, 9.43], [1.26, 10.77, 11.64], [2.8, 9.22, 11.43], [3.17, 9.2, 13.61], [1.6, 10.78, 13.83], [1.49, 10.78, 16.0], [3.07, 9.24, 15.9], [3.1, 9.15, 18.12], [1.55, 10.77, 18.1], [1.27, 13.86, 7.25], [2.83, 12.31, 6.89], [2.87, 12.33, 9.18], [1.31, 13.89, 9.43], [1.26, 13.87, 11.64], [2.8, 12.32, 11.43], [3.17, 12.36, 13.61], [1.6, 13.9, 13.94], [1.51, 13.86, 16.17], [3.06, 12.31, 15.88], [3.11, 12.4, 18.1], [1.57, 13.89, 18.46], [2.99, 0.37, 31.53], [1.44, 14.96, 28.82], [3.0, 0.33, 26.21], [1.45, 14.94, 23.67], [3.02, 0.35, 21.19], [1.44, 13.3, 31.53], [3.0, 12.37, 28.82], [1.44, 13.26, 26.21], [2.99, 12.37, 23.64], [1.43, 13.28, 21.01], [2.99, 10.71, 31.53], [1.44, 9.79, 28.82], [3.0, 10.68, 26.21], [1.44, 9.83, 23.58], [3.02, 10.7, 20.93], [1.44, 8.12, 31.53], [3.0, 7.2, 28.82], [1.44, 8.09, 26.21], [2.98, 7.26, 23.66], [1.42, 8.13, 21.02], [2.99, 5.54, 31.53], [1.44, 4.62, 28.82], [3.0, 5.51, 26.21], [1.45, 4.64, 23.62], [3.02, 5.5, 21.13], [1.44, 2.95, 31.53], [3.0, 2.03, 28.82], [1.44, 2.92, 26.21], [2.99, 2.04, 23.66], [1.46, 2.95, 20.99]], "largest_force_eV_per_A": 0.079}, "run_times": ["structure search with the learned potential PET-MAD and D3 (90 atoms): 127 s on 16 vCPUs (AMD EPYC).", "r²SCAN+rVV10 relaxation of a slab in our DFT code, 3 runs (30 to 90 atoms): 94 to 587 s each on 16 vCPUs (AMD EPYC).", "r²SCAN+rVV10 single point of a slab in our DFT code, 3 runs (30 to 90 atoms): 40 to 123 s each on 16 vCPUs (AMD EPYC)."]}